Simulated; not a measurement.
{"material": "amorphous In₉₂Mg₈ oxide", "nominal_atomic_percent": {"In": 37.4, "Mg": 3.25, "O": 59.35}, "how_its_cells_were_made": "The learned potential PET-MAD-S 1.6 cooled 6 melts of about 102 atoms (starting temperature 3000 to 3400 K) at 67 to 620 K/ps, with its pressure corrected to DFT's, to 45% of their starting temperature, and then to 300 K in a few ps. VASP, in r²SCAN+rVV10 without spin, then relaxed each glass's atoms and volume at 0 K. Springs kept the hot anions from pairing. So fast a quench leaves more disorder than a real glass has, and the composition may really crystallise or unmix.", "cell": "Number 2 of 6. One cell's values scatter about the glass's.", "atoms_in_the_cell": {"In": 38, "Mg": 3, "O": 60}, "structure": {"method": "A learned potential's quench, last relaxed in r²SCAN+rVV10 by our DFT code.", "cubic_cell_side_angstrom": 11.041, "positions_angstrom": {"In": [[7.54, 6.55, 2.98], [9.55, 1.31, 6.75], [6.58, 5.78, 6.12], [2.22, 9.71, 1.65], [3.64, 1.35, 4.82], [8.36, 0.45, 3.71], [4.12, 5.36, 8.49], [1.13, 5.06, 10.52], [1.43, 7.88, 8.59], [6.55, 10.98, 6.97], [5.18, 0.69, 1.72], [2.16, 0.23, 7.71], [9.59, 4.03, 5.07], [3.29, 3.74, 2.72], [9.56, 6.29, 7.73], [10.31, 7.65, 11.03], [0.63, 0.85, 4.39], [1.24, 3.55, 7.14], [2.78, 2.12, 10.77], [4.54, 10.17, 9.78], [8.5, 4.95, 0.25], [10.33, 11.02, 1.11], [8.8, 8.88, 5.93], [6.75, 3.29, 3.48], [6.67, 7.54, 8.93], [4.03, 6.77, 3.42], [4.59, 2.36, 7.86], [9.87, 9.87, 8.83], [10.42, 8.87, 3.34], [5.44, 4.15, 0.29], [7.47, 1.27, 10.19], [7.5, 3.79, 8.39], [4.16, 7.01, 0.26], [0.18, 3.0, 1.92], [10.67, 2.09, 9.77], [5.59, 9.26, 4.01], [7.33, 9.02, 0.72], [1.6, 6.21, 5.64]], "Mg": [[4.09, 8.45, 7.01], [2.02, 9.08, 4.94], [0.77, 5.99, 2.86]], "O": [[6.56, 1.58, 8.37], [8.91, 7.72, 4.17], [5.16, 6.86, 7.47], [9.96, 10.49, 4.85], [1.95, 3.75, 1.01], [0.4, 9.11, 9.92], [7.02, 4.67, 1.76], [11.0, 6.37, 9.28], [5.52, 8.45, 10.58], [8.7, 10.05, 2.1], [8.4, 4.75, 6.77], [4.09, 3.55, 9.66], [4.44, 10.91, 3.42], [0.12, 9.11, 1.38], [2.65, 5.07, 7.05], [2.09, 10.92, 5.67], [0.12, 0.56, 8.17], [1.25, 3.32, 9.25], [8.59, 6.94, 1.12], [3.56, 0.95, 9.16], [3.48, 10.88, 0.56], [10.17, 3.7, 0.17], [7.01, 1.49, 2.48], [7.23, 3.3, 10.48], [8.45, 8.65, 9.99], [6.27, 8.26, 2.33], [10.25, 1.33, 2.76], [10.32, 8.31, 7.35], [5.87, 6.66, 4.38], [5.69, 4.16, 7.35], [0.47, 6.29, 1.0], [3.92, 8.44, 4.88], [8.56, 10.61, 7.36], [10.98, 5.16, 6.38], [4.39, 2.52, 1.16], [0.85, 7.54, 4.12], [4.32, 5.41, 1.72], [2.74, 2.19, 6.8], [5.52, 5.87, 10.12], [5.68, 9.46, 8.06], [10.69, 4.44, 3.32], [9.19, 2.54, 8.4], [9.33, 0.43, 10.38], [1.26, 10.15, 3.38], [4.89, 0.86, 6.34], [11.02, 2.42, 5.76], [7.76, 7.4, 7.04], [2.1, 2.12, 3.49], [8.32, 2.09, 5.11], [2.98, 9.42, 8.51], [6.28, 10.93, 0.08], [7.15, 10.13, 5.05], [3.25, 7.96, 1.86], [8.15, 5.71, 9.32], [4.77, 3.07, 4.05], [2.48, 5.42, 3.84], [2.7, 6.48, 9.81], [7.79, 4.86, 4.3], [2.13, 7.91, 6.65], [0.81, 1.31, 0.37]]}}, "density": {"method": "The volume that VASP's r²SCAN+rVV10 gave after the learned potential's quench.", "known_error": "It was 4% from the measured density (root mean square) in 45 oxide glasses and dense films.", "g_per_cm3": 6.66}, "thermal_conductivity": {"method": "Calculated by the harmonic theory of Allen and Feldman, in r²SCAN+rVV10 without spin, by our plane-wave PAW DFT code. That relaxed the cell's atoms again at its volume, to 0.003 eV/Å, and found its force constants by perturbation theory, at 500 eV and Γ. They were interpolated to 4×4×4 wavevectors, with the long-ranged forces of the Born charges. A mode's diffusivity sums its couplings to the others by the heat flux, and we gave that sum's delta function a Gaussian's standard deviation of 1 meV, which is four spacings of the lower half of the modes. The modes have Bose–Einstein statistics, and the structure is frozen at every temperature. Anharmonicity, the long free paths of sound waves, any electrons' heat and a film's interfaces are left out.", "known_error": "It usually reads low, and it failed its check on films. For about 55 bulk oxide glasses at room temperature, it gave a median 0.8 of the measured value, and 0.65 to 1.1 for eight in ten. About a quarter of those were measured as diffusivities, which we multiplied by our own heat capacities. For 19 oxide and nitride films the median was 0.8 too, but that range was 0.5 to 1.6, and it predicted the changes between one laboratory's films no better than assuming none. In–Zn and In–Ga–Zn oxides read 0.45 to 0.75, and no oxide of Hf or Zr could be checked. Other temperatures are nearly unchecked, and the cold values can be much lower still, as Si₃N₄'s was at 100 K.", "at_300_k_w_per_m_k": 0.845, "along_x_y_and_z_at_300_k_w_per_m_k": [0.844, 0.827, 0.864], "by_temperature_w_per_m_k": {"100 K": 0.475, "150 K": 0.625, "200 K": 0.728, "250 K": 0.798, "300 K": 0.845, "400 K": 0.901, "500 K": 0.931, "600 K": 0.949}}, "dielectric_response": {"method": "Perturbation theory in r²SCAN+rVV10 by our DFT code, on a shifted 2×2×2 mesh, with the ions' part from the harmonic modes at Γ. One soft mode can dominate that part in a cell.", "known_error": "These weren't themselves checked against measurements. In 356 oxide cells both constants were a median 2% above those of a method in VASP, whose static constant erred by about 25% against measured oxides. That one was 1.6 to 1.8 times too high for five of nine films with much La or Zr, and only 0.4 to 0.6 of the four highest measured constants, those of Nb₂O₅, SrTa₂O₆, LaLuO₃ and a bismuth borate.", "electronic_dielectric_constant": 4.42, "static_dielectric_constant": 17.3, "mean_born_charges_e": {"In": 3.24, "Mg": 2.07, "O": -2.15}}, "notes_on_the_results": {"remarks": ["2 of the 6 melts showed Bragg peaks at first, and ended amorphous only when cooled again, faster."]}, "run_times": ["r²SCAN+rVV10 relaxation, perturbation theory with a field and Allen–Feldman sums in our DFT code (101 atoms): 644 s on 16 vCPUs (AMD EPYC)."]}